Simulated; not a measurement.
{"material": "Si₀.₃₁₂₅Ge₀.₆₈₇₅/Ge on Si(001)", "family": "junctions of silicon, germanium and tin", "design": {"substrate": "Si", "face": "001", "first": "Si0.3125Ge0.6875", "second": "Ge"}, "junction": "Si₀.₃₁₂₅Ge₀.₆₈₇₅/Ge on Si(001)", "substrate": "Si", "face": "001", "method": "VASP. Each layer is strained to the substrate's lattice and relaxed in r²SCAN+rVV10. Its band edges are HSE06's, plus the shift that spin–orbit coupling gives the valence edge in r²SCAN. A superlattice of the two, relaxed in r²SCAN, lines them up. An alloy's conduction edge is the centre of its lowest unfolded valley. Its valence edge comes from the centre of its cell's three top levels, split again by the standard three-band formula, with its parents' calculated splitting under this strain and the cell's own strength of spin–orbit coupling.", "check_against_measurements": {"summary": "Against 19 measured junctions on (001), the barrier for holes missed by 0.10 eV on average, which passed narrowly. Most were measured by only one laboratory each, 17 have pure silicon as one side, and only three differ in tin, by up to 10%. The four barriers for electrons all join silicon to alloys with at most 35% germanium, so those in germanium-rich or tin alloys are unchecked, as are junctions of germanium with its tin alloys, the (110) face and the gaps.", "properties": {"barrier for holes": {"bar": "met", "least_change_taken_as_resolved": "0.2 eV"}, "barrier for electrons": {"bar": "missed, with only four measured junctions against the six needed, though those were 0.05 eV off on average", "least_change_taken_as_resolved": "0.2 eV"}}}, "limits": "The atoms are at rest and the interfaces abrupt. Each layer is taken as coherent and uniform, whether or not it could be grown so. This method's gaps are mostly too small, by up to about 0.3 eV in cubic III–V compounds, 0.5 in cubic II–VI ones and 0.9 in ZnO, so it can close a narrow gap that is really open. Against the centre of the top levels in cells of 256 atoms, in r²SCAN without spin–orbit coupling, an alloy's valence edge was mostly within 0.04 eV, but up to 0.12 too low in alloys of very unlike anions, whose highest, partly localised level lay up to 0.18 above it. The small cell also mixes the valleys, so the conduction edge can lie 0.3 eV above the cell's lowest level, and is then uncertain by about 0.1.", "definition": "A barrier is the step in energy that a carrier meets in passing from the first layer into the second, as the mean of the superlattice's two interfaces. For electrons it is the second layer's conduction edge less the first's, and for holes the first layer's valence edge less the second's.", "barriers_eV": {"HSE06": {"electrons": 0.145, "holes": -0.316}, "HSE06 with spin–orbit coupling": {"electrons": 0.145, "holes": -0.341}}, "alignment_as_calculated": "of type II, with electrons in the first layer and holes in the second, whose edges lie 0.31 eV apart, though its smaller barrier is near enough to zero for the method's error to change the type", "first_layer": {"material": "Si0.3125Ge0.6875", "cell": "one special quasirandom structure of 32 atoms", "unstrained_a_by_Vegards_law_A": 5.582, "mean_strain_in_plane_percent": -2.69, "strain_along_growth_axis_percent": 1.75, "mean_tensile_stress_in_plane_GPa": -4.4, "mean_bond_lengths_A": {"Ge–Ge": 2.413, "Si–Ge": 2.374, "Si–Si": 2.338}, "band_gap_eV": {"HSE06": 0.724, "HSE06 with spin–orbit coupling": 0.651}, "HSE06_valleys_above_conduction_edge_eV": {"Δ": [0.0, 0.0, 0.39], "X": [0.15, 0.15, 0.49], "L": [0.43, 0.44, 0.44, 0.44], "Γ": [1.39]}, "splitting_of_top_two_valence_bands_from_its_parents_under_this_strain_eV": 0.117, "small_cells_own_highest_level_above_the_valence_edge_eV": 0.0, "structure_before_relaxing": {"cell_A": [[7.682, 0.0, 0.0], [0.0, 7.682, 0.0], [0.0, 0.0, 11.454]], "symbols": ["Si", "Si", "Ge", "Ge", "Si", "Ge", "Si", "Si", "Si", "Ge", "Ge", "Ge", "Ge", "Ge", "Si", "Ge", "Ge", "Ge", "Ge", "Si", "Ge", "Ge", "Ge", "Ge", "Ge", "Ge", "Ge", "Ge", "Ge", "Ge", "Si", "Si"], "positions_A": [[0.0, 0.0, 0.716], [1.92, 0.0, 2.148], [1.92, 1.92, 3.579], [0.0, 1.92, 5.011], [0.0, 0.0, 6.443], [1.92, 0.0, 7.874], [1.92, 1.92, 9.306], [0.0, 1.92, 10.738], [0.0, 3.841, 0.716], [1.92, 3.841, 2.148], [1.92, 5.762, 3.579], [0.0, 5.762, 5.011], [0.0, 3.841, 6.443], [1.92, 3.841, 7.874], [1.92, 5.762, 9.306], [0.0, 5.762, 10.738], [3.841, 0.0, 0.716], [5.762, 0.0, 2.148], [5.762, 1.92, 3.579], [3.841, 1.92, 5.011], [3.841, 0.0, 6.443], [5.762, 0.0, 7.874], [5.762, 1.92, 9.306], [3.841, 1.92, 10.738], [3.841, 3.841, 0.716], [5.762, 3.841, 2.148], [5.762, 5.762, 3.579], [3.841, 5.762, 5.011], [3.841, 3.841, 6.443], [5.762, 3.841, 7.874], [5.762, 5.762, 9.306], [3.841, 5.762, 10.738]]}, "structure_after_relaxing": {"cell_A": [[7.682, 0.0, 0.0], [0.0, 7.682, 0.0], [0.0, 0.0, 11.359]], "symbols": ["Si", "Si", "Ge", "Ge", "Si", "Ge", "Si", "Si", "Si", "Ge", "Ge", "Ge", "Ge", "Ge", "Si", "Ge", "Ge", "Ge", "Ge", "Si", "Ge", "Ge", "Ge", "Ge", "Ge", "Ge", "Ge", "Ge", "Ge", "Ge", "Si", "Si"], "positions_A": [[0.028, 0.023, 0.7], [1.899, 0.002, 2.099], [1.939, 1.891, 3.539], [0.004, 1.891, 4.998], [0.005, -0.007, 6.413], [1.894, 0.003, 7.843], [1.886, 1.915, 9.255], [0.03, 1.915, 10.676], [0.006, 3.817, 0.677], [1.895, 3.84, 2.102], [1.905, 5.791, 3.514], [0.01, 5.792, 4.992], [0.007, 3.849, 6.408], [1.92, 3.838, 7.867], [1.936, 5.767, 9.25], [0.004, 5.765, 10.655], [3.811, -0.029, 0.696], [5.784, 0.005, 2.093], [5.742, 1.917, 3.561], [3.835, 1.916, 4.964], [3.835, 0.026, 6.39], [5.787, -0.023, 7.817], [5.8, 1.912, 9.261], [3.813, 1.912, 10.627], [3.839, 3.872, 0.669], [5.79, 3.835, 2.096], [5.777, 5.764, 3.538], [3.832, 5.764, 4.958], [3.83, 3.813, 6.386], [5.759, 3.864, 7.843], [5.745, 5.772, 9.254], [3.837, 5.773, 10.607]]}}, "second_layer": {"material": "Ge", "cell": "four atoms", "unstrained_a_by_Vegards_law_A": 5.65, "mean_strain_in_plane_percent": -3.86, "strain_along_growth_axis_percent": 2.84, "mean_tensile_stress_in_plane_GPa": -6.5, "mean_bond_lengths_A": {"Ge–Ge": 2.408}, "band_gap_eV": {"HSE06": 0.553, "HSE06 with spin–orbit coupling": 0.455}, "HSE06_valleys_above_conduction_edge_eV": {"Δ": [-0.0, -0.0, 0.68], "L": [0.13, 0.13, 0.13, 0.13], "X": [0.23, 0.23, 0.83], "Γ": [0.62]}, "r2SCAN_splitting_of_top_two_valence_bands_eV": 0.162, "structure_before_relaxing": {"cell_A": [[3.841, 0.0, 0.0], [0.0, 3.841, 0.0], [0.0, 0.0, 5.863]], "symbols": ["Ge", "Ge", "Ge", "Ge"], "positions_A": [[0.0, 0.0, 0.733], [1.92, 0.0, 2.199], [1.92, 1.92, 3.664], [0.0, 1.92, 5.13]]}, "structure_after_relaxing": {"cell_A": [[3.841, 0.0, 0.0], [0.0, 3.841, 0.0], [0.0, 0.0, 5.81]], "symbols": ["Ge", "Ge", "Ge", "Ge"], "positions_A": [[0.0, -0.0, 0.726], [1.92, 0.0, 2.179], [1.92, 1.92, 3.632], [-0.0, 1.92, 5.084]]}}, "superlattice_before_relaxing": {"cell_A": [[7.682, 0.0, 0.0], [0.0, 7.682, 0.0], [0.0, 0.0, 34.47]], "symbols": ["Si", "Si", "Ge", "Ge", "Si", "Ge", "Si", "Si", "Si", "Ge", "Ge", "Ge", "Ge", "Ge", "Si", "Ge", "Ge", "Ge", "Ge", "Si", "Ge", "Ge", "Ge", "Ge", "Ge", "Ge", "Ge", "Ge", "Ge", "Ge", "Si", "Si", "Si", "Si", "Ge", "Ge", "Si", "Ge", "Ge", "Ge", "Ge", "Ge", "Ge", "Si", "Ge", "Ge", "Ge", "Ge", "Ge", "Ge", "Ge", "Ge", "Ge", "Ge", "Ge", "Ge", "Ge", "Ge", "Ge", "Ge", "Ge", "Ge", "Ge", "Ge", "Ge", "Ge", "Ge", "Ge", "Ge", "Ge", "Ge", "Ge", "Ge", "Ge", "Ge", "Ge", "Ge", "Ge", "Ge", "Ge", "Ge", "Ge", "Ge", "Ge", "Ge", "Ge", "Ge", "Ge", "Ge", "Ge", "Ge", "Ge", "Ge", "Ge", "Ge", "Ge"], "positions_A": [[0.028, 0.023, 0.7], [1.899, 0.002, 2.099], [1.939, 1.891, 3.539], [0.004, 1.891, 4.998], [0.005, 7.675, 6.413], [1.894, 0.003, 7.843], [1.886, 1.915, 9.255], [0.03, 1.915, 10.676], [0.006, 3.817, 0.677], [1.895, 3.84, 2.102], [1.905, 5.791, 3.514], [0.01, 5.792, 4.992], [0.007, 3.849, 6.408], [1.92, 3.838, 7.867], [1.936, 5.767, 9.25], [0.004, 5.765, 10.655], [3.811, 7.653, 0.696], [5.784, 0.005, 2.093], [5.742, 1.917, 3.561], [3.835, 1.916, 4.964], [3.835, 0.026, 6.39], [5.787, 7.659, 7.817], [5.8, 1.912, 9.261], [3.813, 1.912, 10.627], [3.839, 3.872, 0.669], [5.79, 3.835, 2.096], [5.777, 5.764, 3.538], [3.832, 5.764, 4.958], [3.83, 3.813, 6.386], [5.759, 3.864, 7.843], [5.745, 5.772, 9.254], [3.837, 5.773, 10.607], [0.028, 0.023, 12.059], [1.899, 0.002, 13.458], [1.939, 1.891, 14.898], [0.004, 1.891, 16.357], [0.006, 3.817, 12.036], [1.895, 3.84, 13.461], [1.905, 5.791, 14.873], [0.01, 5.792, 16.351], [3.811, 7.653, 12.055], [5.784, 0.005, 13.452], [5.742, 1.917, 14.921], [3.835, 1.916, 16.323], [3.839, 3.872, 12.029], [5.79, 3.835, 13.455], [5.777, 5.764, 14.897], [3.832, 5.764, 16.317], [0.0, 0.0, 17.765], [1.92, 0.0, 19.218], [1.92, 1.92, 20.67], [0.0, 1.92, 22.123], [0.0, 0.0, 23.576], [1.92, 0.0, 25.028], [1.92, 1.92, 26.481], [0.0, 1.92, 27.933], [0.0, 0.0, 29.386], [1.92, 0.0, 30.839], [1.92, 1.92, 32.291], [0.0, 1.92, 33.744], [0.0, 3.841, 17.765], [1.92, 3.841, 19.218], [1.92, 5.762, 20.67], [0.0, 5.762, 22.123], [0.0, 3.841, 23.576], [1.92, 3.841, 25.028], [1.92, 5.762, 26.481], [0.0, 5.762, 27.933], [0.0, 3.841, 29.386], [1.92, 3.841, 30.839], [1.92, 5.762, 32.291], [0.0, 5.762, 33.744], [3.841, 0.0, 17.765], [5.762, 0.0, 19.218], [5.762, 1.92, 20.67], [3.841, 1.92, 22.123], [3.841, 0.0, 23.576], [5.762, 0.0, 25.028], [5.762, 1.92, 26.481], [3.841, 1.92, 27.933], [3.841, 0.0, 29.386], [5.762, 0.0, 30.839], [5.762, 1.92, 32.291], [3.841, 1.92, 33.744], [3.841, 3.841, 17.765], [5.762, 3.841, 19.218], [5.762, 5.762, 20.67], [3.841, 5.762, 22.123], [3.841, 3.841, 23.576], [5.762, 3.841, 25.028], [5.762, 5.762, 26.481], [3.841, 5.762, 27.933], [3.841, 3.841, 29.386], [5.762, 3.841, 30.839], [5.762, 5.762, 32.291], [3.841, 5.762, 33.744]]}, "superlattice_after_relaxing": {"cell_A": [[7.682, 0.0, 0.0], [0.0, 7.682, 0.0], [0.0, 0.0, 34.47]], "symbols": ["Si", "Si", "Ge", "Ge", "Si", "Ge", "Si", "Si", "Si", "Ge", "Ge", "Ge", "Ge", "Ge", "Si", "Ge", "Ge", "Ge", "Ge", "Si", "Ge", "Ge", "Ge", "Ge", "Ge", "Ge", "Ge", "Ge", "Ge", "Ge", "Si", "Si", "Si", "Si", "Ge", "Ge", "Si", "Ge", "Ge", "Ge", "Ge", "Ge", "Ge", "Si", "Ge", "Ge", "Ge", "Ge", "Ge", "Ge", "Ge", "Ge", "Ge", "Ge", "Ge", "Ge", "Ge", "Ge", "Ge", "Ge", "Ge", "Ge", "Ge", "Ge", "Ge", "Ge", "Ge", "Ge", "Ge", "Ge", "Ge", "Ge", "Ge", "Ge", "Ge", "Ge", "Ge", "Ge", "Ge", "Ge", "Ge", "Ge", "Ge", "Ge", "Ge", "Ge", "Ge", "Ge", "Ge", "Ge", "Ge", "Ge", "Ge", "Ge", "Ge", "Ge"], "positions_A": [[0.024, 0.009, 0.708], [1.895, 0.01, 2.1], [1.934, 1.89, 3.548], [0.004, 1.89, 5.009], [0.006, 7.674, 6.42], [1.894, 0.002, 7.847], [1.885, 1.915, 9.257], [0.032, 1.915, 10.677], [0.001, 3.832, 0.685], [1.889, 3.832, 2.108], [1.906, 5.793, 3.512], [0.011, 5.794, 4.995], [0.009, 3.85, 6.414], [1.92, 3.838, 7.872], [1.936, 5.767, 9.252], [0.004, 5.766, 10.654], [3.813, 7.684, 0.705], [5.786, 0.007, 2.103], [5.745, 1.916, 3.574], [3.834, 1.916, 4.969], [3.834, 0.027, 6.395], [5.787, 7.658, 7.821], [5.802, 1.911, 9.263], [3.812, 1.911, 10.625], [3.842, 3.84, 0.69], [5.794, 3.833, 2.111], [5.774, 5.766, 3.546], [3.83, 5.764, 4.963], [3.829, 3.813, 6.39], [5.759, 3.865, 7.846], [5.746, 5.772, 9.256], [3.837, 5.774, 10.602], [0.029, 0.022, 12.057], [1.899, 0.001, 13.455], [1.947, 1.894, 14.888], [0.005, 1.917, 16.329], [0.007, 3.817, 12.032], [1.898, 3.84, 13.452], [1.907, 5.788, 14.871], [0.004, 5.765, 16.343], [3.81, 7.651, 12.051], [5.784, 0.006, 13.446], [5.734, 1.921, 14.911], [3.835, 1.917, 16.323], [3.838, 3.874, 12.019], [5.787, 3.834, 13.443], [5.776, 5.76, 14.886], [3.838, 5.764, 16.314], [0.0, 0.004, 17.791], [1.931, 0.005, 19.224], [1.924, 1.922, 20.677], [-0.0, 1.921, 22.123], [-0.001, -0.002, 23.573], [1.92, -0.0, 25.027], [1.921, 1.921, 26.48], [-0.001, 1.921, 27.93], [0.001, -0.001, 29.378], [1.915, -0.0, 30.833], [1.913, 1.92, 32.281], [0.004, 1.915, 33.758], [0.006, 3.838, 17.778], [1.928, 3.836, 19.221], [1.926, 5.76, 20.669], [-0.0, 5.761, 22.117], [-0.0, 3.843, 23.574], [1.92, 3.841, 25.027], [1.922, 5.761, 26.48], [-0.001, 5.761, 27.929], [-0.001, 3.842, 29.38], [1.915, 3.841, 30.833], [1.906, 5.762, 32.284], [0.004, 5.766, 33.774], [3.841, 0.025, 17.751], [5.751, 0.005, 19.223], [5.758, 1.923, 20.674], [3.841, 1.921, 22.128], [3.842, -0.001, 23.577], [5.762, -0.0, 25.027], [5.761, 1.921, 26.479], [3.842, 1.921, 27.934], [3.841, -0.0, 29.387], [5.768, -0.0, 30.833], [5.77, 1.915, 32.289], [3.837, 1.917, 33.72], [3.835, 3.815, 17.744], [5.754, 3.836, 19.211], [5.756, 5.759, 20.666], [3.841, 5.761, 22.125], [3.841, 3.842, 23.577], [5.762, 3.841, 25.027], [5.761, 5.761, 26.479], [3.842, 5.761, 27.934], [3.843, 3.841, 29.39], [5.768, 3.841, 30.842], [5.777, 5.767, 32.292], [3.837, 5.767, 33.716]]}, "run_times": ["r²SCAN+rVV10 relaxation of a strained layer in VASP, 2 runs (4 to 32 atoms): 154 to 1,117 s each on 16 vCPUs (AMD EPYC, Intel Xeon).", "r²SCAN and HSE06 levels of a strained layer in VASP, 2 runs (4 to 32 atoms): 197 to 1,889 s each on 16 vCPUs (AMD EPYC).", "r²SCAN levels of a strained layer, without and with spin–orbit coupling, in VASP, 2 runs (4 to 32 atoms): 65 to 859 s each on 16 vCPUs (AMD EPYC, Intel Xeon).", "r²SCAN relaxation of the superlattice in VASP (96 atoms): 798 s on 60 vCPUs (AMD EPYC)."]}